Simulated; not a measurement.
{"formula": "Ba3CrPu2O9", "space_group": "P3m1", "property": "electric field gradients and quadrupole couplings", "method": {"name": "r²SCAN+U (U = 1 eV on Cr and 1 eV on Pu)", "program": "dft", "known_error": "In our tests on 74 crystals, none a known magnet or with a U, 83 quadrupole couplings lay typically 10% from the measured ones, but small ones can be far off, and in four salts with nearly degenerate d orbitals Fe's Mössbauer splittings were mostly 1.6 to 3 times too large."}, "notes": ["The gradients are for atoms at rest. Vzz is the tensor's principal value of largest size. A coupling is the size of eQVzz/h, for the isotope's tabulated quadrupole moment Q (Stone, IAEA, INDC(NDS)-0833, 2021). A site's number counts its element's sites in the structure's order.", "Spin–orbit coupling is left out, which can move the gradients at and beside Pu. In our tests it moved some heavy elements' by next to nothing, and Bi's in Bi₂Se₃ by over half.", "The gradients are those of the magnetic state, whose order, uneven filling of the orbitals or slight distortion can give a site a gradient or an asymmetry that the structure's symmetry forbids. Where it makes a site's atoms differ, the largest is given. An NQR line leaves out the hyperfine field of that order, which would split it.", "The remaining notes are on the crystal's structure and ground state.", "In our tests on oxides, the gap in r²SCAN with a U missed measured ones by 0.5 eV on average, and was about as often too wide as too narrow.", "r²SCAN+U can choose the wrong magnetic order, or give one to a crystal that really has none.", "With a U, an order of the d orbitals can distort a crystal far more than it really does."], "caution": "Some of these results are doubtful; see the notes after them.", "structure": {"cell": {"a": 5.97, "c": 7.381}, "sites": [["Ba", "1a", 0, 0, 0], ["Ba", "1b", "1/3", "2/3", 0.3422], ["Ba", "1c", "2/3", "1/3", 0.6571], ["Cr", "1a", 0, 0, 0.4978], ["Pu", "1b", "1/3", "2/3", 0.8178], ["Pu", "1c", "2/3", "1/3", 0.1817], ["O", "3d", 0.1621, 0.8379, 0.6584], ["O", "3d", 0.4978, 0.5022, 0.9922], ["O", "3d", 0.842, 0.158, 0.3432]], "relaxed_in": "r²SCAN+U (U = 1 eV on Cr and 1 eV on Pu)", "starting_structure": "a calculated one from the Alexandria database"}, "values": {"sites": {"Ba1": {"Vzz_1e21_V_per_m2": -2.73, "asymmetry": 0.0, "isotope": "137Ba", "quadrupole_coupling_size_MHz": 15.6, "highest_NQR_line_MHz": 7.79}, "Ba2": {"Vzz_1e21_V_per_m2": 3.32, "asymmetry": 0.0, "isotope": "137Ba", "quadrupole_coupling_size_MHz": 18.9, "highest_NQR_line_MHz": 9.47}, "Ba3": {"Vzz_1e21_V_per_m2": 1.95, "asymmetry": 0.0, "isotope": "137Ba", "quadrupole_coupling_size_MHz": 11.1, "highest_NQR_line_MHz": 5.57}, "Cr": {"Vzz_1e21_V_per_m2": 0.083, "asymmetry": 0.0, "isotope": "53Cr", "quadrupole_coupling_size_MHz": 0.302, "highest_NQR_line_MHz": 0.151}, "Pu1": {"Vzz_1e21_V_per_m2": null}, "Pu2": {"Vzz_1e21_V_per_m2": null}, "O1": {"Vzz_1e21_V_per_m2": 3.89, "asymmetry": 0.05, "Vzz_axis": "along its bonds to Cr and Pu", "isotope": "17O", "quadrupole_coupling_size_MHz": 2.41, "highest_NQR_line_MHz": 0.721}, "O2": {"Vzz_1e21_V_per_m2": 2.09, "asymmetry": 0.05, "Vzz_axis": "towards a neighbouring Pu", "isotope": "17O", "quadrupole_coupling_size_MHz": 1.3, "highest_NQR_line_MHz": 0.389}, "O3": {"Vzz_1e21_V_per_m2": 2.66, "asymmetry": 0.31, "Vzz_axis": "along its bonds to Cr and Pu", "isotope": "17O", "quadrupole_coupling_size_MHz": 1.65, "highest_NQR_line_MHz": 0.486}}}, "ground_state": {"method": "r²SCAN+U", "program": "dft", "energy_above_hull_meV_per_atom": 25, "magnetic_order": "ferrimagnetic", "kind_of_order_is_decided_in_this_method": false}, "notes_on_the_results": {"notes": ["In 10²¹ V/m², Vzz comes out as −3.27 (asymmetry 0.00) at Pu1 and −19.6 (asymmetry 0.00) at Pu2. That isn't given as a value, since the f shell may be partly filled, and this calculation can't be relied on for which of its orbitals are filled.", "By Löwdin's projections, O1's p orbital along the axis of Vzz holds 1.56 electrons, and the two across it 1.67 each on average; O2's p orbital along the axis of Vzz holds 1.54 electrons, and the two across it 1.65 each on average; O3's p orbital along the axis of Vzz holds 1.59 electrons, and the two across it 1.67 each on average. These counts move charge from anions to cations, so they compare only between sites with like neighbours, and to about 0.03 electron. In our tests an imbalance of under 0.2 electron followed the gradient poorly.", "The remaining notes are on the crystal's structure and ground state.", "The crystal's structure is within 0.1 Å of space group P-3m1.", "The crystal's relaxation began in space group P-3m1 with 15 atoms in the primitive cell, and didn't keep that symmetry.", "The ground state's moments on plutonium are the spins alone, without the orbital moments that spin–orbit coupling brings. The real moments on plutonium, and their order, may be quite different, or they may vanish.", "The magnetic order is undecided, since the lowest states are too close to rank with confidence.", "The gap depends on the order: in r²SCAN+U and on the same k-points, another state, with opposed spins and no net moment, has a gap that is 0.05 eV narrower.", "The electrons with a U may settle in several states, and this is the lowest that a search found in this cell."]}, "run_times": {"this_property": ["r²SCAN+U single point with electric field gradients (15 atoms, 192 k-points, spin-polarised): 82 s on 16 vCPUs (Intel Xeon).", "r²SCAN+U single point (15 atoms, 192 k-points, spin-polarised): 41 s on 16 vCPUs (Intel Xeon).", "Together these used 33 vCPU-minutes."]}}